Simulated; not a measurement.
{"formula": "NpSiH", "space_group": "Cmcm", "property": "plasma frequency and Fermi velocity", "method": {"name": "r²SCAN", "program": "The DFT code and BoltzTraP2 26.3.1", "known_error": "In our tests on 28 metals, its plasma frequencies missed the measured ones by 13% in the median and were mostly too high, most of all in the magnets Fe and FeSn, at 1.7 and 2.6 times the measured."}, "notes": ["BoltzTraP2 interpolated the bands from 909 irreducible k-points. The sums over the Fermi surface are at 300 K, without spin–orbit coupling. The plasma frequency is Drude's, unscreened. All electrons are taken to have one mean free path λ, which isn't calculated. Correlations that make electrons heavier are left out.", "In reality an actinide's 5f bands are much changed by spin–orbit coupling and by correlation, which are left out, so these figures are only a rough guide wherever those bands reach the Fermi level.", "These are the figures of the magnetic order that is given, and can change much with that order.", "The remaining notes are on the crystal's structure and ground state.", "A partly filled 5f shell has several states in r²SCAN, and a calculation can end in one that is up to 0.1 eV per atom above the lowest, with another gap and another ranking of the magnetic orders. In our tests, r²SCAN's volumes for metals with moments on uranium, plutonium or americium ran from 6% too small to 15% too large.", "The ground state's moments on neptunium are the spins alone, without the orbital moments that spin–orbit coupling brings. The real moments on neptunium, and their order, may be quite different, and in many such metals they vanish.", "DFT can miss strong correlation in the 5f bands of neptunium, so the real states at the Fermi level may be quite different.", "r²SCAN can give a metal moments that are too large, or that the real one lacks, and can choose the wrong order."], "caution": "The crystal's structure or ground state is in some doubt; see the notes after the results.", "structure": {"cell": {"a": 4.137, "b": 11.295, "c": 3.965}, "sites": [["Np", "4c", 0, 0.1511, 0.25], ["Si", "4c", 0, 0.4406, 0.25], ["H", "4c", 0, 0.7443, 0.25]], "relaxed_in": "r²SCAN", "starting_structure": "a calculated one from the Alexandria database"}, "values": {"plasma_frequency_eV": 2.32, "rms_fermi_velocity_1e5_m_per_s": 3.84, "resistivity_times_mean_free_path_1e-16_ohm_m2": 37.6, "lowest_plasma_frequency_eV": 1.86, "highest_plasma_frequency_eV": 2.81, "resistivity_times_mean_free_path_along_best_axis_1e-16_ohm_m2": 28.9, "resistivity_times_mean_free_path_along_worst_axis_1e-16_ohm_m2": 52.5, "spin_polarisation_of_current_percent": 17}, "ground_state": {"method": "r²SCAN", "program": "dft", "energy_above_hull_meV_per_atom": 0, "magnetic_order": "ferromagnetic", "kind_of_order_is_decided_in_this_method": false}, "notes_on_the_results": {"notes": ["The plasma frequency is 2.81 eV along c, 2.20 along a and 1.86 along b, with a root mean square of 2.32.", "The resistivity times λ is 28.9 × 10⁻¹⁶ Ω m² along c, 38.3 along a and 52.5 along b, with a harmonic mean of 37.6.", "The mean plasma frequency is 1.78 eV for the majority spin and 1.50 eV for the minority spin, which add in squares. In these sums the two spins have 0.15 and 0.07 states per eV and atom, with root-mean-square velocities of 3.57 and 4.37 × 10⁵ m/s. With one relaxation time, the current's spin polarisation is 17%, in favour of the majority spin.", "The remaining notes are on the crystal's structure and ground state.", "The magnetic order is undecided, since the lowest states are too close to rank with confidence.", "Spin–orbit coupling takes the ground state's density of states at the Fermi level from 0.22 to 0.27 per eV per atom."]}, "run_times": {"this_property": ["r²SCAN single point with band energies, 5 runs (6 atoms, 1,152 k-points, spin-polarised): from 36 s (bands at 320 k-points) to 66 s (bands at 909 k-points) on 16 vCPUs (Intel Xeon), summing to 4.2 min.", "BoltzTraP2, band interpolation and Boltzmann transport, 3 runs (6 atoms): from 4 s (9 bands, 149 irreducible k-points) to 8 s (10 bands, 909 irreducible k-points) on 4 vCPUs (AMD EPYC), summing to 16 s.", "Together these used 69 vCPU-minutes."]}}